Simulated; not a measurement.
{"formula": "BaCu2Sb2", "space_group": "P4/nmm", "property": "electron–phonon coupling and superconductivity", "method": {"name": "Harmonic phonons and their coupling to the electrons by linear response in r²SCAN, without spin–orbit coupling, and then the isotropic Eliashberg equations, with an assumed μ* of 0.13, the conventional value (arXiv:cond-mat/9604124), which we take at the phonons' root mean square energy", "program": "dft", "known_error": "In our tests on 39 superconductors it gave 0.3 to 5.5 times the measured transition temperature, and typically 1.3 times, on 20 its λ was typically 1.5 times the value inferred from experiment, and a few metals that hardly superconduct, or don't, got transitions of up to 12 K."}, "notes": ["The mesh of phonons stands for a supercell 13 Å wide. The electrons' smearing of 0.4 eV, with which the phonons were calculated, can hide a weak charge-density wave. For the sums over the Fermi surface, the phonons and their coupling were interpolated onto a much denser mesh.", "A transition temperature of zero means that none was found down to 0.1 K."], "caution": "Some of these results are doubtful; see the notes after them.", "structure": {"origin_choice": 2, "cell": {"a": 4.696, "c": 10.714}, "sites": [["Ba", "2c", 0.25, 0.25, 0.239], ["Cu", "2a", 0.75, 0.25, 0], ["Cu", "2c", 0.25, 0.25, 0.6265], ["Sb", "2b", 0.75, 0.25, 0.5], ["Sb", "2c", 0.25, 0.25, 0.8745]], "relaxed_in": "r²SCAN", "starting_structure": "a calculated one from the Materials Project"}, "values": {"electron_phonon_coupling_lambda": 0.28, "lambda_by_the_element_that_moves": {"Ba": 0.05, "Cu": 0.11, "Sb": 0.11}, "three_lowest_branches_share_of_lambda_percent": 22, "most_strongly_coupled_share_of_the_zone_that_gives_half_of_lambda_percent": 36, "superconducting_temperature_K": 0.0, "superconducting_temperature_at_other_mu_star_K": {"0.10": 0, "0.16": 0}, "superconducting_temperature_anisotropic_K": 0.0, "sommerfeld_coefficient_with_phonon_enhancement_mJ_per_K2_per_mol_of_formula_units": 4.5, "states_of_both_spins_at_fermi_level_per_eV_per_atom": 0.3, "plasma_energy_eV": 4.5, "root_mean_square_fermi_speed_1e6_m_per_s": 0.79, "coupling_weighted_logarithmic_mean_phonon_energy_meV": 10, "coupling_weighted_root_mean_square_phonon_energy_meV": 12, "lambda_times_mean_square_phonon_energy_meV2": 41, "phonon_energy_below_which_half_of_lambda_lies_meV": 11, "highest_phonon_energy_meV": 20}, "ground_state": {"method": "r²SCAN", "program": "dft", "energy_above_hull_meV_per_atom": 0, "magnetic_order": "none"}, "notes_on_the_results": {"notes": ["The density of states is averaged over much less than 0.1 eV, and a mean over that range differs from it.", "With an eighth of the points on the mesh for the Fermi surface, λ comes out 1% lower. The full mesh's density of states is within 3% of the converged one. The phonons' own mesh wasn't refined. At q = (0, 0, 0.5), q = (0.5, 0, 0.5) and q = (0.5, 0.5, 0.5) in the reciprocal axes of the cell that is given, where a distortion would double the primitive cell, the phonons are merely interpolated, so an instability there could be missed."]}, "run_times": {"this_property": ["r²SCAN single point, 2 runs (10 atoms): 11 s (75 k-points) and 29 s (384 k-points) on 4 vCPUs (Intel Xeon).", "r²SCAN relaxation (10 atoms, 192 k-points, 2 steps): 8 s on 16 vCPUs (AMD EPYC).", "r²SCAN DFPT electron–phonon coupling with its ground state, Boltzmann resistivity and Eliashberg equations (10 atoms, 216 k-points, 8-point q-mesh, 1,728-point fine k- and q-mesh): 43 min on 60 vCPUs (Intel Xeon).", "Together these used 43 vCPU-hours."]}}